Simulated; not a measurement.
{"property": "XPS core-level shifts at a defect", "host": "β-Ga₂O₃", "formula": "Ga2O3", "space_group": "C2/m", "defect": "S on a site of O next to an interstitial O", "symbol": "S_O–O_i(0)", "charge": 0, "series": ["Core-level shifts of S in β-Ga₂O₃", "Core-level shifts of the host's atoms around a guest on a site of O next to an interstitial O in β-Ga₂O₃"], "method": "Every value is calculated by DFT, and not measured, in the plane-wave PAW program VASP 6.6.1. The cell has 170 sites, on a lattice from r²SCAN in our DFT code, with one mean-value k-point, a cutoff of 410 eV, a finer grid for the density than usual and the PAW files Ga_d_GW, O and S_GW. The start is the lowest state of this charge in an earlier search of many sites, shapes and spins, in r²SCAN and HSE06. Its relaxation is in the meta-GGA r²SCAN, as a closed shell. That state's bonds, charges and core levels are used to choose at most three atoms, within 5.5 Å of the defect. On that structure, r²SCAN, the screened hybrid HSE06 and the GGA PBEsol give each one's binding energy as the difference of two total energies (ΔSCF), without and with a whole core hole. Its electron leaves the cell, the valence electrons relax, and the atoms and the other core electrons are held. The hole has no spin, and there is no spin–orbit coupling. Such an energy holds a constant of the PAW file, so only its shift is given, from a reference in the same supercell. Our own code aligns each cell with the perfect one by its far atoms' core levels, and takes out the potential of a charged defect's images, as Kumagai and Oba's point charges (Phys. Rev. B 89, 195205) in the crystal's calculated static permittivity. Bader charges are from critic2, with the smooth valence density summed in the whole density's basins, so they can differ from all-electron ones. The warm-ups start from neutral atoms' density, which in a charged cell draws a harmless warning from VASP's mixer (BRMIX).", "definitions": "A positive shift is to a higher binding energy. It's that between two peaks of one sample, with one Fermi level, in the limit of few defects. A defect that moves the Fermi level also moves all the peaks together, which isn't counted. A charged defect's own potential is counted, with no screening by free carriers or by a nearby defect of the other sign. The initial-state part is from the Kohn–Sham core level in the ground state, and the screening part is the rest, which is negative where the electrons screen the hole better than at the reference. The final state is the one that an SCF with a closed shell reached, and there are no satellites, widths or intensities. Few atoms lie beside a dilute defect, so a shift doesn't show that its peak could be seen. A small v is a vacancy.", "lab_check": "This method missed its lab check, whose mark was a mean miss of 25%. On 36 shifts of a host's atom with one or two known bonds changed, r²SCAN's mean miss was 0.63 eV, or 56% of the measured shifts' mean size (59% in HSE06 and 52% in PBEsol). Of the 34 that were measured at 0.3 eV or more, it gave 33 the right sign and 1 almost no shift, but it gave the smaller shift of Si–H in silicon the wrong sign. All are lines of O, C, Si, Ge or As, so no metal's line was checked, and none was measured at a lone defect in a bulk crystal. They are of the same bond at a surface, at an interface or in a film, where its strain, screening and charge differ. Our shift was too large in 13 of the 14 where our defect was charged (mostly O–H), and too small in 15 of the 22 where it was neutral. On 6 shifts between two forms of a guest, mostly in heavily doped or implanted samples, r²SCAN's mean miss was 2.55 eV (89%), with every sign right. Most of that miss is from two shifts in SiO₂ between forms of opposite charge, which it made about 2.5 times too large.", "known_error": "In our tests in r²SCAN, a cell about twice as large moved 35 shifts at 16 charged defects by a mean 0.02 eV (1.5% of their mean size) and at most 0.08, and 12 shifts at 6 neutral ones by a mean 0.04 eV (6%) and at most 0.15, at a deep defect in silicon. A cutoff of 600 eV with harder PAW files for the light elements moved 20 shifts by a mean 0.01 eV (0.7%). Like atoms' core levels in the perfect cells differ by up to 0.04 eV, and mostly by under 0.01, so a shift of under 0.1 eV means little. Searching 61 defects again, with three times the random moves, found a lower state at 7 of their 183 stable charges (4%).", "notes": ["In our tests on a few gas molecules, the frozen core of this PAW file for S made S 2p shifts about 6% larger than all-electron ΔSCF's in PySCF."], "lines": [{"line": "S 2p", "atom": "S2", "which": "the defect's own S", "neighbours_in_r²SCAN": "1 O at 1.55 Å and 3 Ga at 2.25 to 2.30 Å", "Bader_charge_in_r²SCAN_e": 0.2, "against": "the line of S_O(0) in the same crystal", "shift_eV": {"r²SCAN": 2.51, "HSE06": 2.57, "PBEsol": 2.34}, "agreement_between_methods": "The three methods agree on the sign. They span 0.23 eV, or 9% of their mean size.", "parts_in_r²SCAN_eV": {"initial_state": 2.35, "screening": 0.16}, "alignment_and_images_included_in_r²SCAN_eV": 0.05, "reference_sites_in_r²SCAN": [{"neighbours": "3 Ga at 2.18 to 2.28 Å", "Bader_charge_e": -0.97}]}, {"line": "O 1s", "atom": "O1", "which": "part of the defect itself, on no site of O's own or sharing one", "neighbours_in_r²SCAN": "1 S at 1.55 Å and 2 Ga at 1.97 Å", "Bader_charge_in_r²SCAN_e": -1.32, "against": "the mean line of O's sites in the perfect crystal", "shift_eV": {"r²SCAN": 0.67, "HSE06": 0.67, "PBEsol": 0.65}, "agreement_between_methods": "The three methods agree on the sign. They span 0.02 eV, or 3% of their mean size.", "parts_in_r²SCAN_eV": {"initial_state": 0.28, "screening": 0.39}, "alignment_and_images_included_in_r²SCAN_eV": 0.12, "reference_sites_in_r²SCAN": [{"share": 0.33, "neighbours": "4 Ga at 1.87 to 2.08 Å", "Bader_charge_e": -1.31, "shift_from_the_mean_eV": 0.1}, {"share": 0.33, "neighbours": "3 Ga at 1.84 to 1.94 Å", "Bader_charge_e": -1.3, "shift_from_the_mean_eV": 0.12}, {"share": 0.33, "neighbours": "3 Ga at 1.84 to 1.94 Å", "Bader_charge_e": -1.3, "shift_from_the_mean_eV": -0.22}]}, {"line": "Ga 2p", "atom": "Ga5", "which": "the Ga whose bonds the defect changes most, or one of several such, which is on or near a site of its own, 2.3 Å from the nearest part of the defect", "neighbours_in_r²SCAN": "3 O at 1.81 to 1.82 Å and 1 S at 2.25 Å", "Bader_charge_in_r²SCAN_e": 1.79, "against": "the line of Ga on the same kind of site in the perfect crystal", "shift_eV": {"r²SCAN": 0.4, "HSE06": 0.43, "PBEsol": 0.35}, "shift_from_the_mean_line_of_all_its_sites_eV": {"r²SCAN": 0.44, "HSE06": 0.47, "PBEsol": 0.42}, "agreement_between_methods": "The three methods agree on the sign. They span 0.08 eV, or 20% of their mean size.", "parts_in_r²SCAN_eV": {"initial_state": 0.7, "screening": -0.3}, "alignment_and_images_included_in_r²SCAN_eV": 0.12, "reference_sites_in_r²SCAN": [{"is_this_atom's": true, "share": 0.5, "neighbours": "4 O at 1.84 to 1.87 Å", "Bader_charge_e": 1.91, "shift_from_the_mean_eV": 0.04}, {"share": 0.5, "neighbours": "6 O at 1.94 to 2.08 Å", "Bader_charge_e": 2.0, "shift_from_the_mean_eV": -0.04}]}], "structure_in_r²SCAN": {"shape": "One O lies between the sites, with 1 S at 1.55 Å, 2 Ga at 1.97 Å and 5 O at 2.36 to 2.48 Å. One S lies on a 3-fold site of O, with 1 O at 1.55 Å and 3 Ga at 2.25 to 2.30 Å. Those two atoms are 1.55 Å apart. The site of O that holds S is of kind 3 of 3, which has 3 Ga at 1.84 to 1.94 Å in the perfect crystal.", "largest_force_eV_per_Å": 0.03, "triplet_above_the_closed_shell_at_this_structure_and_k_point_eV": 3.35, "nearest_and_most_shifted_atoms": {"columns": "atom, x, y and z (Å from the defect's middle), Bader charge (e), and initial-state shift (eV; Ga 2p, O 1s and S 2p) from its own site in the perfect crystal, or for one of the defect's own atoms from its reference", "rows": ["O1 -0.769 -0.001 -0.100 -1.32 +0.28", "S2 0.770 0.001 0.100 +0.20 +2.35", "Ga3 -1.984 -1.489 -0.535 +1.96 -0.33", "Ga4 -1.982 1.487 -0.540 +1.96 -0.33", "Ga5 1.467 -0.003 2.242 +1.79 +0.70", "Ga6 1.274 -1.695 -1.356 +1.90 +0.33", "Ga7 1.272 1.697 -1.364 +1.90 +0.32", "O8 -1.743 1.611 1.320 -1.29 -0.52", "O9 -1.739 -1.618 1.323 -1.29 -0.52", "O10 -3.069 -0.001 -0.881 -1.30 -0.44", "O11 -0.672 -1.631 -1.954 -1.30 -0.24", "O12 -0.670 1.632 -1.960 -1.30 -0.26", "Ga13 -1.961 -0.003 2.384 +2.00 +0.05", "O14 1.372 -0.003 -2.639 -1.31 +0.09", "O15 3.130 1.530 -0.850 -1.30 +0.16", "O16 3.132 -1.536 -0.848 -1.30 +0.18"]}, "references": {"S_O(0)": "One S lies 0.43 Å from a 3-fold site of O, with 3 Ga at 2.18 to 2.28 Å. The site of O that holds S is of kind 3 of 3, which has 3 Ga at 1.84 to 1.94 Å in the perfect crystal."}, "primitive_cell_Å": ["0.0000 3.0398 0.0000", "-1.3888 0.0000 5.6410", "6.1283 -1.5199 0.0022"], "supercell_matrix": [[-2, -2, -1], [-4, 1, 0], [1, -1, -2]], "nearest_image_Å": 12.6}, "run_times": ["r²SCAN relaxation in VASP, with core levels and a triplet's single point, 2 runs (170 to 171 atoms): 1,319 to 2,270 s each on 16 vCPUs (AMD EPYC).", "r²SCAN relaxation of the perfect cell in VASP, with core levels (170 atoms): 1,010 s on 16 vCPUs (AMD EPYC).", "r²SCAN single point in VASP, and its Bader charges in critic2, 3 runs (170 to 171 atoms): 604 to 796 s each on 16 vCPUs (AMD EPYC).", "r²SCAN single points without a core hole and with each, in VASP, from a semilocal warm-up, 4 runs (170 to 171 atoms): 945 to 2,180 s each on 16 vCPUs (AMD EPYC, Intel Xeon).", "HSE06 single point without a core hole, in VASP, from a semilocal warm-up, 3 runs (170 to 171 atoms): 2,408 to 3,185 s each on 16 vCPUs (AMD EPYC).", "HSE06 single point with a core hole, in VASP, from a semilocal warm-up, 9 runs (170 to 171 atoms): 2,048 to 3,257 s each on 16 vCPUs (AMD EPYC, Intel Xeon).", "PBEsol single points without a core hole and with each, in VASP, from a semilocal warm-up, 4 runs (170 to 171 atoms): 679 to 954 s each on 16 vCPUs (AMD EPYC, Intel Xeon).", "PBEsol single point without a core hole, in VASP, from a semilocal warm-up (170 atoms): 371 s on 16 vCPUs (AMD EPYC)."]}